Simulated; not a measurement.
{"material": "amorphous Si₅Se₉₅", "nominal_atomic_percent": {"Se": 95.0, "Si": 5.0}, "how_its_cells_were_made": "A learned potential (a NEP) cooled 6 melts of about 100 atoms (starting temperature 1200 K) at 0.7 K/ps, under 0.3 GPa, and another, PET-MAD, annealed them. VASP, in r²SCAN+rVV10 without spin, then relaxed each glass's atoms and volume at 0 K. The melts were cooled under a load, which was chosen to bring six trial glasses near their measured densities. So fast a quench leaves more disorder than a real glass has, and the composition may really crystallise or unmix.", "cell": "Number 2 of 6. One cell's values scatter about the glass's.", "atoms_in_the_cell": {"Se": 95, "Si": 5}, "structure": {"method": "A learned potential's quench, last relaxed in r²SCAN+rVV10 by our DFT code.", "cubic_cell_side_angstrom": 14.564, "positions_angstrom": {"Se": [[6.25, 2.29, 9.69], [9.85, 13.88, 4.82], [10.35, 1.72, 12.03], [13.84, 1.21, 10.67], [11.63, 6.65, 13.98], [12.68, 9.2, 5.7], [11.22, 5.66, 8.5], [3.28, 3.63, 2.25], [14.37, 12.62, 2.02], [2.81, 9.07, 13.42], [11.98, 1.78, 2.09], [4.71, 4.89, 3.67], [3.88, 12.05, 12.03], [4.6, 12.13, 8.09], [8.44, 3.42, 6.22], [2.5, 11.63, 9.04], [9.18, 5.4, 11.61], [11.37, 7.98, 8.74], [2.43, 8.66, 6.7], [4.89, 13.88, 10.95], [8.43, 8.67, 13.27], [7.27, 4.09, 1.03], [4.99, 8.82, 2.38], [8.24, 10.78, 12.3], [13.42, 10.27, 13.88], [7.83, 11.09, 3.21], [9.47, 7.04, 4.66], [9.27, 13.54, 7.06], [3.54, 12.62, 1.15], [0.72, 11.24, 3.67], [7.96, 0.44, 0.05], [3.62, 4.57, 11.39], [11.94, 5.56, 3.02], [4.2, 7.1, 6.42], [13.81, 3.96, 14.53], [2.25, 14.41, 4.93], [5.42, 7.34, 0.59], [4.0, 0.35, 1.46], [10.66, 8.76, 14.21], [5.05, 11.88, 14.08], [0.08, 9.5, 9.87], [0.39, 5.46, 1.36], [2.98, 0.68, 10.47], [8.56, 11.58, 1.03], [12.49, 13.84, 13.67], [12.1, 3.27, 3.86], [12.26, 12.14, 8.71], [4.96, 10.64, 6.32], [8.75, 10.56, 10.02], [1.22, 7.37, 12.88], [14.38, 14.15, 12.23], [4.21, 1.13, 4.63], [0.51, 5.88, 9.59], [7.78, 2.16, 4.36], [2.57, 5.03, 0.55], [11.72, 11.8, 12.95], [12.6, 5.01, 6.69], [5.55, 0.85, 6.57], [5.18, 4.23, 13.15], [1.1, 13.4, 8.33], [2.82, 8.17, 3.03], [9.17, 10.13, 6.5], [6.84, 9.4, 9.29], [14.06, 1.87, 0.98], [13.99, 12.31, 7.11], [7.03, 5.91, 10.83], [13.72, 1.38, 6.65], [3.53, 8.36, 10.02], [9.77, 3.37, 10.5], [11.04, 14.13, 8.49], [7.55, 6.48, 1.04], [14.15, 4.85, 11.55], [4.56, 8.13, 12.19], [14.17, 3.47, 7.61], [0.83, 2.85, 11.43], [0.57, 11.65, 14.54], [0.42, 1.26, 4.64], [7.81, 8.35, 5.67], [7.4, 7.17, 8.85], [8.56, 0.2, 12.37], [1.04, 5.83, 4.75], [10.12, 8.71, 3.09], [12.59, 8.61, 10.65], [13.93, 9.31, 3.7], [5.26, 1.89, 13.06], [9.55, 13.71, 1.2], [10.54, 5.42, 1.13], [8.82, 3.19, 2.52], [3.25, 3.47, 8.08], [0.69, 7.08, 6.78], [11.47, 12.24, 4.25], [6.39, 12.85, 3.86], [6.5, 4.64, 6.74], [3.21, 1.19, 13.98], [4.39, 11.68, 4.27]], "Si": [[10.76, 10.12, 4.82], [1.38, 7.75, 10.61], [3.25, 6.45, 4.46], [4.04, 2.7, 10.11], [5.38, 2.85, 7.64]]}}, "density": {"method": "The volume that VASP's r²SCAN+rVV10 gave after the learned potential's quench.", "known_error": "It was about 4% under the measured density in 32 chalcogenide glasses and films.", "g_per_cm3": 4.11}, "thermal_conductivity": {"method": "Calculated by the harmonic theory of Allen and Feldman, in r²SCAN+rVV10 without spin, by our plane-wave PAW DFT code. That relaxed the cell's atoms again at its volume, to 0.003 eV/Å, and found its force constants by perturbation theory, at 300 eV and Γ. They were interpolated to 4×4×4 wavevectors, with the long-ranged forces of the Born charges. A mode's diffusivity sums its couplings to the others by the heat flux, and we gave that sum's delta function a Gaussian's standard deviation of 0.36 meV, which is four spacings of the lower half of the modes. The modes have Bose–Einstein statistics, and the structure is frozen at every temperature. Anharmonicity, the long free paths of sound waves, any electrons' heat and a film's interfaces are left out.", "known_error": "It usually reads low, and it failed its check on changes. For about 35 chalcogenide glasses and films at room temperature, it gave a median of about 0.75 of the measured value, and 0.6 to 1.15 for eight in ten. Most bulk selenides read about 0.7, as did Ge₂Sb₂Te₅, the best-measured film, while one laboratory's films and two Te-rich glasses mostly read high. It followed the changes among bulk Ge–Ga–Se glasses, but among like tellurides it did worse than assuming none. Other temperatures are unchecked, and many such glasses soften or crystallise below 600 K.", "at_300_k_w_per_m_k": 0.12, "along_x_y_and_z_at_300_k_w_per_m_k": [0.108, 0.115, 0.136], "by_temperature_w_per_m_k": {"100 K": 0.11, "150 K": 0.115, "200 K": 0.118, "250 K": 0.119, "300 K": 0.12, "400 K": 0.12, "500 K": 0.121, "600 K": 0.121}}, "dielectric_response": {"method": "Perturbation theory in r²SCAN+rVV10 by our DFT code, on one shifted k-point, with the ions' part from the harmonic modes at Γ. One soft mode can dominate that part in a cell.", "known_error": "These weren't checked against measurements, and defect levels in a quenched cell's gap can inflate them. In 99 chalcogenide cells the electronic constant was a median 6% above that of a method in VASP, and the static one 9%. In this cell, the program warned that the k-points may be too few for this response.", "electronic_dielectric_constant": 6.92, "static_dielectric_constant": 8.2, "mean_born_charges_e": {"Se": -0.11, "Si": 2.17}}, "run_times": ["r²SCAN+rVV10 relaxation, perturbation theory with a field and Allen–Feldman sums in our DFT code (100 atoms): 1,185 s on 16 vCPUs (AMD EPYC)."]}